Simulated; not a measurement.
{"formula": "Sc2HfTiN4", "space_group": "P2/m", "property": "electric field gradients and quadrupole couplings", "method": {"name": "r²SCAN", "program": "dft", "known_error": "In our tests on 74 crystals, 83 quadrupole couplings of various elements lay typically 10% from the measured ones, and within 25% four times in five, though small ones can be far off."}, "notes": ["The gradients are for atoms at rest. Vzz is the tensor's principal value of largest size. A coupling is the size of eQVzz/h, for the isotope's tabulated quadrupole moment Q (Stone, IAEA, INDC(NDS)-0833, 2021). A site's number counts its element's sites in the structure's order.", "Spin–orbit coupling is left out, which can move the gradients at and beside Hf. In our tests it moved some heavy elements' by next to nothing, and Bi's in Bi₂Se₃ by over half."], "caution": "Some of these results are doubtful; see the notes after them.", "structure": {"cell": {"a": 5.417, "b": 3.136, "c": 5.452, "beta": 109.38}, "sites": [["Sc", "1a", 0, 0, 0], ["Sc", "1e", 0.5, 0.5, 0], ["Hf", "1f", 0, 0.5, 0.5], ["Ti", "1g", 0.5, 0, 0.5], ["N", "2m", 0.2515, 0, 0.7433], ["N", "2n", 0.2571, 0.5, 0.2597]], "relaxed_in": "r²SCAN", "starting_structure": "a calculated one from the Alexandria database"}, "values": {"sites": {"Sc1": {"Vzz_1e21_V_per_m2": -0.09, "asymmetry": 0.68, "Vzz_axis": "at 47° to its shortest bond (to N)", "isotope": "45Sc", "quadrupole_coupling_size_MHz": 0.469, "highest_NQR_line_MHz": 0.096}, "Sc2": {"Vzz_1e21_V_per_m2": -0.25, "asymmetry": 0.42, "Vzz_axis": "at 25° to its shortest bond (to N)", "isotope": "45Sc", "quadrupole_coupling_size_MHz": 1.34, "highest_NQR_line_MHz": 0.281}, "Hf": {"Vzz_1e21_V_per_m2": -0.82, "asymmetry": 0.33, "isotope": "177Hf", "quadrupole_coupling_size_MHz": 66.7, "highest_NQR_line_MHz": 14.1}, "Ti": {"Vzz_1e21_V_per_m2": -0.47, "asymmetry": 0.75, "isotope": "49Ti", "quadrupole_coupling_size_MHz": 2.84, "highest_NQR_line_MHz": 0.572}, "N1": {"Vzz_1e21_V_per_m2": 0.73, "asymmetry": 0.12, "isotope": "14N", "quadrupole_coupling_size_MHz": 0.362, "highest_NQR_line_MHz": 0.282}, "N2": {"Vzz_1e21_V_per_m2": -0.79, "asymmetry": 0.14, "isotope": "14N", "quadrupole_coupling_size_MHz": 0.389, "highest_NQR_line_MHz": 0.305}}}, "ground_state": {"method": "r²SCAN", "program": "dft", "energy_above_hull_meV_per_atom": 27, "magnetic_order": "none"}, "notes_on_the_results": {"notes": ["At Hf, Ti, N1 and N2, a coarser mesh of k-points may change the gradient by up to a quarter, or by 0.04 × 10²¹ V/m² where it is small."]}, "run_times": {"this_property": ["r²SCAN single point with electric field gradients, 2 runs (8 atoms): 15 s (2,000 k-points) and 28 s (4,290 k-points) on 16 vCPUs (AMD EPYC)."]}}